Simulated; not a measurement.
{"material": "amorphous Ga₃₀As₅S₆₅", "nominal_atomic_percent": {"As": 5.0, "Ga": 30.0, "S": 65.0}, "how_its_cells_were_made": "A learned potential (a NEP) cooled 6 melts of about 100 atoms (starting temperature 1200 K) at 0.7 K/ps, under 0.3 GPa, and another, PET-MAD, annealed them. VASP, in r²SCAN+rVV10 without spin, then relaxed each glass's atoms and volume at 0 K. The melts were cooled under a load, which was chosen to bring six trial glasses near their measured densities. So fast a quench leaves more disorder than a real glass has, and the composition may really crystallise or unmix.", "cell": "Number 4 of 6. One cell's values scatter about the glass's.", "atoms_in_the_cell": {"As": 5, "Ga": 31, "S": 67}, "structure": {"method": "A learned potential's quench, last relaxed in r²SCAN+rVV10 by our DFT code.", "cubic_cell_side_angstrom": 13.481, "positions_angstrom": {"As": [[1.94, 7.84, 13.17], [4.5, 11.27, 8.84], [2.52, 5.33, 6.69], [4.25, 9.11, 0.38], [4.63, 11.58, 2.78]], "Ga": [[5.65, 11.94, 6.25], [9.51, 7.11, 2.9], [12.63, 6.76, 8.22], [9.59, 6.43, 6.66], [0.78, 12.96, 8.51], [7.34, 9.3, 7.22], [11.83, 0.45, 2.28], [12.08, 4.41, 1.67], [2.45, 12.33, 12.11], [8.95, 12.02, 13.09], [1.14, 9.22, 9.77], [8.21, 1.52, 10.91], [12.43, 0.19, 6.04], [7.12, 0.64, 3.98], [10.34, 4.24, 9.4], [10.96, 0.47, 9.49], [5.26, 7.92, 8.79], [11.47, 2.25, 12.4], [8.72, 8.24, 13.24], [5.46, 0.49, 12.96], [7.76, 3.99, 4.72], [1.22, 11.4, 2.04], [2.08, 1.27, 0.97], [5.46, 3.16, 1.78], [2.46, 6.05, 9.9], [4.92, 6.8, 12.09], [7.7, 10.55, 2.78], [1.3, 1.98, 7.12], [9.28, 7.12, 9.58], [11.05, 10.19, 1.74], [13.46, 7.86, 2.96]], "S": [[13.22, 3.69, 12.18], [4.45, 1.1, 1.47], [1.8, 0.97, 12.31], [11.34, 10.09, 11.7], [6.42, 9.85, 9.3], [13.06, 8.94, 8.23], [0.31, 3.48, 2.86], [6.05, 3.96, 13.17], [5.49, 13.14, 8.19], [3.94, 10.55, 6.79], [2.58, 3.25, 5.85], [11.0, 12.22, 0.8], [11.65, 6.31, 3.03], [11.69, 5.84, 6.41], [1.49, 11.46, 10.07], [11.07, 13.36, 4.32], [4.02, 4.51, 2.88], [1.23, 13.29, 6.18], [9.6, 10.98, 11.14], [4.92, 5.35, 4.55], [7.93, 1.09, 6.06], [9.63, 9.38, 3.39], [10.91, 2.33, 1.22], [12.34, 5.28, 13.11], [5.0, 13.27, 4.47], [11.02, 8.76, 13.34], [11.86, 2.61, 8.75], [5.3, 7.23, 0.81], [8.54, 5.18, 8.37], [9.49, 8.5, 7.74], [7.72, 11.09, 5.96], [4.22, 4.72, 9.36], [6.06, 7.49, 6.77], [1.24, 6.73, 1.47], [7.91, 7.62, 11.24], [7.45, 2.71, 2.8], [8.35, 6.25, 4.71], [5.72, 5.95, 10.1], [9.19, 2.69, 5.84], [1.35, 10.82, 13.4], [7.68, 10.23, 0.41], [11.87, 0.27, 11.52], [11.34, 6.22, 10.12], [6.24, 2.43, 10.22], [5.78, 3.98, 5.79], [2.94, 8.01, 8.84], [5.72, 9.75, 3.47], [4.72, 12.16, 11.99], [1.51, 1.46, 9.24], [0.69, 0.13, 2.45], [2.71, 10.82, 3.62], [5.09, 2.59, 11.88], [8.52, 6.43, 1.06], [0.97, 7.86, 4.99], [8.8, 0.3, 9.18], [0.37, 8.06, 11.58], [0.85, 5.14, 8.58], [2.77, 5.86, 12.2], [12.45, 2.52, 6.75], [8.09, 12.73, 2.54], [7.82, 0.57, 12.99], [12.95, 10.09, 2.96], [9.62, 3.32, 11.42], [12.01, 12.53, 8.03], [1.31, 5.84, 4.9], [4.51, 9.05, 11.69], [1.72, 3.48, 1.41]]}}, "density": {"method": "The volume that VASP's r²SCAN+rVV10 gave after the learned potential's quench.", "known_error": "It was about 4% under the measured density in 32 chalcogenide glasses and films.", "g_per_cm3": 3.17}, "thermal_conductivity": {"method": "Calculated by the harmonic theory of Allen and Feldman, in r²SCAN+rVV10 without spin, by our plane-wave PAW DFT code. That relaxed the cell's atoms again at its volume, to 0.003 eV/Å, and found its force constants by perturbation theory, at 420 eV and Γ. They were interpolated to 4×4×4 wavevectors. The long-ranged forces of the Born charges are left out in this cell, where the filled and empty levels at that k-point, which may be a defect's, lie within 0.5 eV, and the levels there are smeared by 0.05 eV. A mode's diffusivity sums its couplings to the others by the heat flux, and we gave that sum's delta function a Gaussian's standard deviation of 0.65 meV, which is four spacings of the lower half of the modes. The modes have Bose–Einstein statistics, and the structure is frozen at every temperature. Anharmonicity, the long free paths of sound waves, any electrons' heat and a film's interfaces are left out.", "known_error": "It usually reads low, and it failed its check on changes. For about 35 chalcogenide glasses and films at room temperature, it gave a median of about 0.75 of the measured value, and 0.6 to 1.15 for eight in ten. Most bulk selenides read about 0.7, as did Ge₂Sb₂Te₅, the best-measured film, while one laboratory's films and two Te-rich glasses mostly read high. It followed the changes among bulk Ge–Ga–Se glasses, but among like tellurides it did worse than assuming none. Other temperatures are unchecked, and many such glasses soften or crystallise below 600 K.", "at_300_k_w_per_m_k": 0.241, "along_x_y_and_z_at_300_k_w_per_m_k": [0.232, 0.236, 0.255], "by_temperature_w_per_m_k": {"100 K": 0.194, "150 K": 0.218, "200 K": 0.23, "250 K": 0.237, "300 K": 0.241, "400 K": 0.245, "500 K": 0.247, "600 K": 0.248}}, "run_times": ["r²SCAN+rVV10 relaxation, perturbation theory and Allen–Feldman sums in our DFT code (103 atoms): 1,873 s on 16 vCPUs (AMD EPYC)."]}